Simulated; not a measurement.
{"formula": "Mn3PdN", "space_group": "Pm-3m", "property": "surface energy and work function", "of": {"face": "(1 1 0)", "termination": "half a plane of Mn, with MnPdN at 1.41 Å beneath it as cut"}, "method": {"name": "r²SCAN on a slab", "program": "dft", "known_error": "In our r²SCAN tests on four faces of Fe and Ni, work functions were 0.25 to 1.0 eV too low, and Fe's mean surface energy matched measurement; other magnets' are untested."}, "notes": ["The slab was started in the crystal's magnetic order, and no other was tried at the face.", "The surface stress is rough: in our test on one face of a metal, it went from 0.8 to 1.9 N/m with the mesh and the thickness.", "The moments are sizes, for each element's outermost atoms, however deep those lie. Each is within a sphere whose radius is about 0.4 of its atom's shortest bond, so a change in that bond at the face changes the value by that alone.", "The cut leaves half of one plane on each side, and a face that ends in a whole plane can have very different values.", "The cut breaks 26.9 Mn–Mn (2.77 to 2.84 Å), 26.9 Mn–Pd (2.77 to 2.84 Å) and 9.0 Mn–N (2.00 Å) bonds per nm², for the two new faces together.", "The slab is bare and stoichiometric. A learned potential (PET-OMat) chose its cut and starting positions, from which r²SCAN relaxed it. A reconstruction may have been missed, and no other thickness was tried.", "The remaining notes are on the crystal's structure and ground state.", "r²SCAN can give a metal moments that are too large, or that the real one lacks, and can choose the wrong order.", "r²SCAN's large moments on Mn made several metals' volumes over 5% too large in our tests."], "caution": "The crystal's structure or ground state is in some doubt; see the notes after the results.", "values": {"surface_energy_J_per_m2": 1.82, "work_function_eV": 4.16, "tensile_surface_stress_averaged_over_directions_N_per_m": 0.9, "outer_atoms_move_out_from_slab_middle_A": {"Mn": -0.09}, "moment_within_spheres_of_topmost_atoms_μB": {"Mn": 3.68}, "their_moment_within_spheres_in_the_crystal_μB": {"Mn": 3.32}}, "structure": {"cell": {"a": 3.98}, "sites": [["Mn", "3c", 0, 0.5, 0.5], ["Pd", "1a", 0, 0, 0], ["N", "1b", 0.5, 0.5, 0.5]], "relaxed_in": "r²SCAN", "starting_structure": "a measured one from the Crystallography Open Database", "slab": {"atoms": 40, "thickness_A": 11.3, "surface_cell": {"a": 5.66, "b": 7.87, "gamma": 90.0}}}, "ground_state": {"method": "r²SCAN", "program": "dft", "energy_above_hull_meV_per_atom": 0, "magnetic_order": "antiferromagnetic"}, "notes_on_the_results": {"notes": ["Another cut of this face gives 1.71 J/m², as the mean of its two sides.", "The remaining notes are on the crystal's structure and ground state.", "In its magnetic order, a distortion strains the crystal by up to 1.2% and shifts atoms by up to 0.05 Å, which is averaged out in the structure that is given."]}, "run_times": {"this_property": ["The learned potential PET-OMat, first guess at the structure, which DFT may not use (10 atoms): 10 s on 4 vCPUs (AMD EPYC).", "The learned potential PET-OMat, screening and relaxations of candidate slabs, 3 runs (at most 96 atoms): from 33 s (1 face) to 2.2 min (7 faces) on 16 vCPUs (AMD EPYC), summing to 3.5 min.", "r²SCAN relaxation in a fixed cell, 5 runs (spin-polarised, cell with vacuum, 5 steps): from 36 s (20 atoms, 81 k-points) to 3.7 min (50 atoms, 28 k-points) on 16 vCPUs (AMD EPYC), summing to 13 min.", "r²SCAN single point, 8 runs (spin-polarised): from 22 s (10 atoms, 1,764 k-points) to 4.6 min (50 atoms, 60 k-points, cell with vacuum) on 16 vCPUs (AMD EPYC), summing to 17 min.", "Together these used 8.9 vCPU-hours.", "These runs were for 5 cuts of its faces together."]}}